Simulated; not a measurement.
{"fragment": "BH3", "formula": "BH3", "covered_by": "Cl*, 6 in the cell, or 5.9 a nm²", "face": "Ru(0001)", "about": "Part of a network of reactions for the thermal atomic layer deposition of Ru on itself. The slab was cut from the crystal at rev-vdW-DF2's lattice (a = 2.711, c = 4.276 Å), and is 6.4 Å thick, with its lowest 50% of atoms held. In rev-vdW-DF2's tests of this slab with Cl, CO and an adatom, a finer k-mesh than the energies' moved an energy of adsorption by up to 0.01 eV (0.5%), a wider cell (where the site was the same) by 0.01 eV (0.6%), and more held layers by 0.07 eV (3.3%), where the percentages are of those energies' mean size.", "method": "Plane-wave PAW DFT in our DFT code. rev-vdW-DF2 made the structures and vibrations, from starts that learned potentials proposed, and r²SCAN+rVV10, optB88-vdW and RPBE are single points on those structures. optB88-vdW is close kin to rev-vdW-DF2, so their agreement shows little. RPBE has no dispersion, so it binds large fragments too weakly, to the slab and to each other. A star marks what is adsorbed. Energies are electronic, with no zero-point energy unless they say so. PET-MAD ran with D3 dispersion. The slab is Ru64, with its lowest 32 atoms held, in a cell of 1.02 nm² by 22.5 Å, with a dipole correction. Its k-mesh is 2×2 shifted for structures and 3×3 shifted for energies, which are extrapolated from a Gaussian smearing of 0.2 eV. Each energy had a search for lower electronic states. rev-vdW-DF2's also tested for a magnet, and the other methods have spin only where it found one. In a bond or a structure the slab's atoms are marked (s) and the layer's (l), and z is from the slab's highest atom under the layer alone. Atoms count as bonded within 1.22 times the sum of their covalent radii plus 0.1 Å, and hollows of different stacking aren't told apart. Wavenumbers are with the slab held still, so by the reduced mass the stretch of a bond to one of its atoms is too low, by up to about half where that atom is much the lighter. The layer is held still too, so the stretch of a heavy atom's bond to one of its light atoms can be several times too low. The layer's copies are spectators, and whatever the equation names is added to them. Every structure has that same count, which stay whole on the slab but are arranged anew, and its energy is taken against the layer alone, as its own search arranged it, which needn't be the lowest way. What is added can squeeze the spectators into the rest of a small cell, which can cost more than on a wide face at this coverage. Only a metal atom that is added, bare or in a complex, may bond to spectators, and not if one of its ligands is their like. Any other bond to one counts as another species, and so as another step. Whether such a layer would form, or last at a process's temperature, isn't tested here.", "the_layer_alone_in_rev-vdW-DF2": {"copies_by_their_bonds": {"Cl to 3 Ru": 4, "Cl to 2 Ru": 2}}, "known_errors": ["Against 9 binding energies of H, O and small molecules on Ru, Rh and Ir, derived from measurements, the mean absolute error was 0.33 eV (29% of the mean size) in rev-vdW-DF2, 0.49 (43%) in r²SCAN+rVV10, 0.33 (29%) in optB88-vdW and 0.29 (25%) in RPBE. In rev-vdW-DF2, all of them were too strong. RPBE's error is mostly that of NH₃ and two alkanes, which it binds too weakly or not at all. In rev-vdW-DF2, 7 differences between them of over 0.2 eV (0.61 on average) were 25% off, and 100% had the right sign. So rev-vdW-DF2 missed our pass mark (0.2 eV and 25%, with differences under 50% off and 85% right in sign). Trends between faces are barely tested. No measured case had a halogen, a precursor or a large ligand, or was on Mo or a compound.", "That check is of clean faces. Among spectators only two values were checked, water's binding among O on Ru and CO's barrier to burning among O on Rh (with 0.44 of a layer, against the measured 0.5), and the mean absolute error was 0.18 eV (20% of the mean size) in rev-vdW-DF2, 0.33 (37%) in r²SCAN+rVV10, 0.18 (21%) in optB88-vdW and 0.27 (30%) in RPBE. These are too few for a pass.", "A lower arrangement may exist. A fragment that is no step's reactant has seldom had such a start.", "Of 161 random states and tops on covered faces, a search twice as long from another seed found one lower by over 0.1 eV for 29 (18%), by 1.12 eV at most, and only a higher one for 25. It found one for 1 of the 2 that had none.", "In 14 random cases with no spin in the narrower cells, VASP's r²SCAN+rVV10 gave the saddles' heights over their two ends within 0.008 eV of this program's on average (1.0% of their mean size), and 0.04 eV at worst."], "search": "The learned potential PET-MAD relaxed 72 starts, and then 32 changes to the lowest. Some were set aside, as it bonded to a spectator (8 starts). Another learned potential relaxed the lowest again. DFT relaxed 5 of the proposed structures.", "reaction": "BH3(g) → BH3*", "its_energy_eV": {"covered": {"rev-vdW-DF2": -2.22, "r²SCAN+rVV10": -2.4, "optB88-vdW": -2.05, "RPBE": -1.55, "range": "0.85 eV, 41% of their mean size (0.35 eV without RPBE)", "signs": "agree"}, "clean": {"rev-vdW-DF2": -3.0, "r²SCAN+rVV10": -3.34, "optB88-vdW": -2.76, "RPBE": -2.37}}, "rise_from_the_clean_face_eV": {"rev-vdW-DF2": 0.79, "r²SCAN+rVV10": 0.94, "optB88-vdW": 0.71, "RPBE": 0.82, "range": "0.23 eV, 28% of their mean size (0.23 eV without RPBE)", "signs": "agree"}, "in_rev-vdW-DF2": {"bonded": "B to 3 Ru; H to 1 Ru (×2)", "bonded_on_the_clean_face": "B to 3 Ru; H to 1 Ru (×3)", "bonds_to_the_slab_Å": {"B1–Ru(s)": [2.21, 2.23, 2.27], "H2–Ru(s)": [1.75], "H4–Ru(s)": [1.74]}, "own_bonds_Å": {"B1–H2": 1.36, "B1–H3": 1.21, "B1–H4": 1.38}, "bader_charge_e": -0.23, "bader_charges_e": {"B1": 1.0, "H2": -0.36, "H3": -0.51, "H4": -0.34}, "work_function_eV": {"the_layer_alone": 5.26, "with_it": 5.37}, "wavenumbers_cm-1": "303 306 466 474 623 715 771 1325 1415 1644 1666 2506", "to_the_nearest_spectators_Å": ["H2–Cl(l) 2.95", "H2–Cl(l) 3.11", "B1–Cl(l) 3.33"], "structure_Å": "B1 0.00 0.00 1.61; H2 0.07 1.35 1.72; H3 -0.43 -0.26 2.71; H4 1.25 -0.57 1.73; Ru(s) 1.29 -0.80 0.00; Ru(s) -0.07 1.53 -0.01; Ru(s) -1.45 -0.83 0.07; Cl(l) 2.44 3.10 1.97; Cl(l) -2.64 2.86 1.98; Cl(l) -2.87 -1.67 1.92"}, "run_times": ["a search for a fragment's layers with the learned potential PET-MAD (77 atoms): 969 s on 16 vCPUs (AMD EPYC).", "anneals by molecular dynamics, and relaxations with a learned potential, and not DFT (70 atoms): 92 s on one shared H100.", "relaxations with a learned potential, and not DFT, 2 runs (70 to 74 atoms): 1 to 2 s each on one shared H100.", "rev-vdW-DF2 relaxation of a slab in our DFT code, 9 runs (70 to 74 atoms): 33 to 185 s each on 16 vCPUs (AMD EPYC, Intel Xeon).", "rev-vdW-DF2 single point on a slab in our DFT code, with a search for lower electronic states, 3 runs (70 to 74 atoms): 41 to 296 s each on 16 vCPUs (AMD EPYC, Intel Xeon).", "a search for a fragment's poses with the learned potential PET-MAD (68 atoms): 91 s on 16 vCPUs (AMD EPYC).", "a search for a fragment's poses among spectators with the learned potential PET-MAD (74 atoms): 238 s on 16 vCPUs (AMD EPYC).", "r²SCAN+rVV10 single point on a slab in our DFT code, with a search for lower electronic states, 2 runs (70 to 74 atoms): 159 to 166 s each on 16 vCPUs (AMD EPYC, Intel Xeon).", "optB88-vdW single point on a slab in our DFT code, with a search for lower electronic states, 2 runs (70 to 74 atoms): 43 to 50 s each on 16 vCPUs (AMD EPYC).", "RPBE single point on a slab in our DFT code, with a search for lower electronic states, 2 runs (70 to 74 atoms): 26 to 38 s each on 16 vCPUs (AMD EPYC).", "rev-vdW-DF2 force constants of an adsorbate by finite differences in our DFT code (74 atoms): 992 s on 16 vCPUs (Intel Xeon)."]}